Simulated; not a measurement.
{"property": "core-level binding energies and their shifts (XPS)", "molecule": "SiH2", "molecule_name": "silylene", "structure_from": "One conformer of a single free molecule, which r²SCAN+rVV10 in our DFT code relaxed from the learned potential OrbMol's. Some such vapours are largely dimers, and some of these compounds may never have been made.", "series": ["Core levels of SiHx, as free molecules, changing the number of H"], "definition": "A binding energy is the energy that takes one electron out of that atom's core shell, with the other electrons relaxed and the nuclei held, as in the main line of an X-ray photoelectron spectrum (XPS). It counts from the vacuum level. A shift is this line less the other, so that a positive one is a higher binding energy. Its initial-state part is the change in the depth of the shell's Kohn–Sham level without a hole, and its final-state part is the rest, which is negative where the hole is better screened. Satellites, multiplets and vibrations are left out.", "method": "Plane-wave PAW DFT in VASP 6.6.1, in r²SCAN, HSE06, RPBE and PBEsol, all on that one structure, with a cutoff of 450 eV, real-space projectors, Gaussian smearing of 0.05 eV and a cube 13 Å wide, with the Coulomb kernel cut off. The PAW files are Si_GW and H. Each energy is the difference of two self-consistent total energies, with and without the hole (ΔSCF). The hole is spherical and has no spin, and the rest of the core is frozen. The runs have no spin. The electron leaves the molecule. With a hole the bands' fillings are held, with few or no empty bands, so VASP's warnings of too few bands and of their order are expected. The energy is minimised until a step gains under 3 meV, or for at most 40 steps (twice, if those still gain over 30), in PBEsol from the ground state's orbitals, and then in each other functional from the last one's. That aims at the state which grows out of the ground state, though where the hole pulls an empty level down, electrons can drift into it. Charges are Bader's, from critic2, and count the hole's own. They're only a rough guide to a shift, since a hole makes its atom's basin swell, and the border between two atoms of one element moves easily.", "scale": "The calculation gives only differences, so each functional is made to match one measured line of each element, which no shift depends on: Si 2p3/2 at 107.1 eV in SiH4 gas (our estimate from the 107.3 eV that Ozaki et al., 2016 give for Si 2p, which we take for the doublet's centre).", "known_errors": "Our lab check was on free molecules. r²SCAN missed 90 measured shifts between two gases or two atoms of one by 0.14 eV on average, or 7% of their mean size (HSE06 by 0.16 eV, RPBE by 0.21 eV and PBEsol by 0.17 eV), and by 0.8 at most, and had the right sign in 86 of the 86 of 0.2 eV or more. That met our own marks. On the molecules by which we chose the PAW files, r²SCAN's shifts differed on average from those of all-electron PySCF, whose whole core relaxes, by 0.18 eV for Si (7%; 6 molecules; 0.11 eV in the final-state part alone). A line also depends on its structure: bonds 0.02 Å shorter moved one molecule's Hf 4f by 0.22 eV.", "second_code": "PySCF repeated the shifts on the same structures, also with a spherical hole that has no spin, but always in the line's own shell, and with the whole core relaxed. Its r²SCAN has all electrons, scalar relativity (X2C), and Dyall's triple-zeta basis, with its core functions on the hole's atom. That missed 84 of our check's measured shifts by 0.14 eV on average, or 7%, where VASP's r²SCAN missed them by 0.13. Its CCSD(T) correlates the valence of a Hartree–Fock state, in which our own script holds the hole as a fixed potential. It has no relativity, and def2-TZVP, which is uncontracted on the hole's atom. That missed 59 of our check's measured shifts by 0.07 eV on average, or 3%, where VASP's r²SCAN missed them by 0.10.", "lines": [{"line": "Si 2p3/2", "atom": "Si1", "which_is": "Si bonded to 2 H", "atoms_like_it_with_itself": 1, "bond_lengths_ang": {"H": [1.52, 1.52]}, "binding_energy_eV": {"r²SCAN": 108.28, "HSE06": 108.31, "RPBE": 108.3, "PBEsol": 108.42}, "shifts": [{"from": "free SiH4's Si bonded to 4 H", "eV": {"r²SCAN": 1.19, "HSE06": 1.21, "RPBE": 1.2, "PBEsol": 1.32}, "initial-state_part_in_r²SCAN_eV": 0.78, "final-state_part_in_r²SCAN_eV": 0.41}], "that_shift_in_PySCF": {"eV": {"r²SCAN": 1.07, "CCSD(T)": 0.87}}, "in_r²SCAN": {"bader_charge_without_and_with_the_hole_e": [1.31, 1.23]}}], "agreement_of_the_functionals": {"shifts_whose_sign_they_agree_on": 1, "shifts_whose_sign_they_disagree_on": 0, "their_mean_span": "0.13 eV, or 11% of the shifts' mean size"}, "structure": {"about": "In Å. The atoms with lines are numbered.", "atoms": ["Si1 0.00 0.00 0.00", "H -1.23 -0.86 0.24", "H 0.57 -1.05 -0.94"]}, "run_times": ["a molecule's ground state and core hole in PySCF, in r²SCAN (3 atoms): 7 s on 16 vCPUs (Intel Xeon).", "a molecule's ground state and core hole in PySCF, in CCSD(T) (3 atoms): 9 s on 16 vCPUs (AMD EPYC)."]}